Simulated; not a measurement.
{"material": "amorphous Si₈₆C₁₄ at 2.503 g/cm³", "nominal_atomic_percent": {"C": 14.0, "Si": 86.0}, "how_its_cells_were_made": "Learned potentials (NEPs) cooled 6 melts of about 100 atoms (starting temperature 2900 to 3200 K) at 6.4 to 28 K/ps, at the stated density. Of several coolings of each, the amorphous one of lowest energy was annealed by the learned potential PET-MAD. The amorphous ones were 1 from NEP89 and 5 from the NEP fitted to PBEsol. VASP, in r²SCAN+rVV10 without spin, then relaxed each glass's atoms at 0 K. Springs hindered gas molecules from forming while it was hot. The density is an input. So fast a quench leaves far more dangling bonds than a real film has, and the composition may really crystallise or unmix.", "cell": "Number 5 of 6. One cell's values scatter about the glass's.", "atoms_in_the_cell": {"C": 14, "Si": 86}, "structure": {"method": "A learned potential's quench, last relaxed in r²SCAN+rVV10 by our DFT code.", "cubic_cell_side_angstrom": 11.967, "positions_angstrom": {"C": [[0.87, 8.95, 10.72], [3.85, 10.27, 6.52], [10.66, 8.39, 8.57], [11.46, 11.23, 0.78], [4.73, 0.98, 9.99], [3.73, 9.82, 9.81], [1.32, 9.43, 7.84], [2.13, 11.96, 11.36], [2.24, 0.23, 8.24], [0.93, 6.34, 8.62], [11.52, 11.37, 9.63], [9.89, 9.3, 11.19], [11.34, 11.32, 6.6], [8.71, 10.86, 8.62]], "Si": [[11.82, 2.81, 8.54], [1.95, 2.01, 8.74], [7.47, 7.77, 7.81], [6.73, 8.9, 2.04], [2.56, 3.27, 5.74], [5.94, 11.88, 11.08], [2.83, 0.06, 1.21], [10.97, 2.71, 6.46], [11.74, 5.0, 9.34], [6.55, 2.55, 5.1], [9.39, 11.35, 6.89], [5.77, 7.21, 3.38], [10.83, 1.19, 9.86], [10.15, 9.98, 9.47], [6.99, 9.97, 8.4], [5.87, 10.94, 2.79], [10.21, 6.31, 0.81], [3.22, 9.28, 8.02], [5.1, 0.33, 1.15], [9.57, 5.02, 8.56], [8.82, 7.74, 11.32], [11.45, 0.93, 1.67], [5.2, 1.91, 8.4], [11.47, 8.41, 11.89], [5.83, 4.67, 9.99], [3.28, 6.34, 11.08], [9.68, 3.71, 3.71], [2.56, 7.27, 5.62], [7.48, 2.23, 8.47], [3.47, 10.44, 3.05], [10.79, 8.03, 6.7], [11.82, 4.67, 3.51], [8.49, 1.72, 6.43], [3.49, 6.47, 3.68], [0.63, 11.18, 8.12], [5.77, 10.71, 6.5], [3.13, 0.05, 6.55], [11.62, 4.77, 11.65], [7.59, 6.27, 4.47], [8.02, 2.79, 0.2], [5.61, 9.75, 10.26], [3.94, 7.11, 7.48], [9.67, 10.63, 0.5], [11.5, 6.88, 2.8], [0.5, 8.22, 9.01], [6.84, 4.72, 6.07], [5.5, 6.05, 11.83], [8.1, 11.54, 3.53], [1.81, 1.13, 4.91], [1.78, 5.25, 0.53], [3.25, 11.68, 9.86], [5.61, 3.4, 3.03], [8.97, 9.65, 2.49], [6.53, 8.17, 11.77], [1.78, 3.77, 2.34], [0.57, 6.42, 6.72], [8.6, 7.99, 5.74], [10.98, 9.04, 3.65], [5.73, 2.53, 0.9], [5.94, 5.97, 7.91], [1.81, 6.98, 2.1], [11.61, 2.39, 11.8], [9.27, 7.22, 9.1], [11.5, 0.76, 5.36], [0.49, 4.36, 5.7], [8.04, 3.87, 9.99], [2.74, 5.73, 8.84], [2.71, 8.72, 11.07], [7.88, 10.23, 5.42], [5.23, 0.99, 6.26], [8.62, 0.55, 9.53], [8.64, 4.59, 1.75], [9.94, 1.22, 3.53], [3.47, 3.55, 7.92], [6.43, 5.38, 2.03], [0.18, 9.74, 1.75], [1.59, 1.46, 2.56], [4.31, 2.64, 10.99], [9.13, 4.19, 6.22], [0.54, 10.94, 11.14], [2.6, 9.63, 5.16], [8.16, 0.41, 11.77], [1.92, 1.92, 11.11], [0.28, 9.69, 5.99], [3.55, 4.15, 3.81], [2.47, 9.09, 1.45]]}}, "density": {"method": "It's an input.", "g_per_cm3": 2.5}, "pressure": {"method": "The static pressure at that density, in r²SCAN+rVV10 by our DFT code.", "known_error": "It was within 1.5 GPa of VASP's in 19 films. It depends on the quench, and isn't a prediction of a deposited film's stress.", "gpa": -0.6}, "thermal_conductivity": {"method": "Calculated by the harmonic theory of Allen and Feldman, in r²SCAN+rVV10 without spin, by our plane-wave PAW DFT code. That relaxed the cell's atoms again at its volume, to 0.003 eV/Å, and found its force constants by perturbation theory, at 500 eV and the k-point (¼, ¼, ¼). They were interpolated to 4×4×4 wavevectors. The long-ranged forces of the Born charges are left out in this cell, where the filled and empty levels at that k-point, which may be a defect's, lie within 0.5 eV, and the levels there are smeared by 0.05 eV. A mode's diffusivity sums its couplings to the others by the heat flux, and we gave that sum's delta function a Gaussian's standard deviation of 1.2 meV, which is four spacings of the lower half of the modes. The modes have Bose–Einstein statistics, and the structure is frozen at every temperature. Anharmonicity, the long free paths of sound waves, any electrons' heat and a film's interfaces are left out.", "known_error": "It failed its check, and can read far too low. For 17 films of silicon nitride, silicon and carbon at room temperature, it gave a median 0.7 of the measured value, and 0.4 to 1.0 for eight in ten. It told them apart no better than one constant does. Hydrogenated silicon came out at a third of the measured value, and a bulk diamond-like carbon at under a tenth. Three carbon films read 0.8 to 1.5 at room temperature, and 0.4 to 0.9 at 100 K.", "cautions": ["Some of these results are doubtful; see the notes after them."], "at_300_k_w_per_m_k": 0.712, "along_x_y_and_z_at_300_k_w_per_m_k": [0.759, 0.714, 0.663], "by_temperature_w_per_m_k": {"100 K": 0.398, "150 K": 0.542, "200 K": 0.628, "250 K": 0.679, "300 K": 0.712, "400 K": 0.749, "500 K": 0.767, "600 K": 0.778}, "notes_on_the_results": {"cautions": ["In this cell, halving or doubling the Gaussian changes the value at 100 K by 13%."]}}, "run_times": ["r²SCAN+rVV10 relaxation, perturbation theory and Allen–Feldman sums in our DFT code (100 atoms): 666 s on 16 vCPUs (AMD EPYC)."]}